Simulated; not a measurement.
{"formula": "MgZnSi2O6", "space_group": "C2/c", "property": "elastic stiffness", "method": {"name": "r²SCAN, from the stresses under strains of about 1% with the atoms relaxed, at 0 K", "program": "dft", "known_error": "In our tests of r²SCAN on semiconductors and insulators without moments, the bulk modulus was typically 6% from the measured one (167 crystals), and the shear modulus 4%, mostly too high (57)."}, "notes": ["The constants are the independent ones, in Voigt's notation, with x along a and y in the plane of a and b.", "The first three moduli are a polycrystal's, as Hill's means of Reuss's and Voigt's bounds, and they give the sound speeds and the Debye temperature. The hydrostatic bulk modulus is a single crystal's, in the limit of zero pressure. The minimum conductivity is Cahill's estimate of what vibrations alone would carry in the same solid fully disordered, at high temperature, and isn't the crystal's.", "An elastically stable crystal can still have unstable vibrations.", "The remaining notes are on the crystal's structure and ground state.", "The gap in r²SCAN is typically 20 to 30% too narrow, by our tests."], "values": {"bulk_modulus_GPa": 99.8, "shear_modulus_GPa": 65.9, "young_modulus_GPa": 162, "poisson_ratio": 0.23, "elastically_stable": true, "elastic_constants_GPa": {"C11": 168, "C12": 58.8, "C13": 52.1, "C22": 150, "C23": 76.2, "C33": 300, "C44": 83.1, "C55": 55.9, "C66": 65.9, "C15": 25.7, "C25": 25.5, "C35": 27.4, "C46": 9.8}, "density_g_per_cm3": 3.69, "hydrostatic_bulk_modulus_GPa": 89.5, "bulk_modulus_bounds_GPa": [89.5, 110], "shear_modulus_bounds_GPa": [62.2, 69.6], "universal_anisotropy_index": 0.83, "bulk_over_shear_modulus": 1.51, "young_moduli_along_x_y_z_GPa": [138, 114, 255], "linear_compressibilities_along_x_y_z_per_TPa": [4.49, 4.89, 1.78], "longitudinal_sound_speed_km_per_s": 7.13, "transverse_sound_speed_km_per_s": 4.22, "mean_sound_speed_km_per_s": 4.68, "debye_temperature_K": 629, "minimum_lattice_thermal_conductivity_W_per_m_K": 1.8}, "structure": {"cell": {"a": 9.684, "b": 9.083, "c": 5.282, "beta": 110.6}, "sites": [["Mg", "4e", 0, 0.1005, 0.25], ["Zn", "4e", 0, 0.7614, 0.25], ["Si", "8f", 0.1971, 0.4144, 0.2306], ["O", "8f", 0.12, 0.2574, 0.1273], ["O", "8f", 0.1232, 0.0832, 0.65], ["O", "8f", 0.1425, 0.4733, 0.472]], "relaxed_in": "r²SCAN", "starting_structure": "a calculated one from the Alexandria database"}, "ground_state": {"method": "r²SCAN", "program": "dft", "energy_above_hull_meV_per_atom": 5, "magnetic_order": "none"}, "run_times": {"this_property": ["r²SCAN relaxation in a fixed cell for the elastic constants, 9 runs (20 atoms, 90 k-points): from 10 s to 25 s (both of those: 6 steps) on 16 vCPUs (AMD EPYC), summing to 2.4 min."]}}